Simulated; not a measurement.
{"material": "amorphous B₆₆Zr₁₆Al₁₃Si₅ oxynitride with 38% N", "family": "silicate glasses and oxynitrides", "design": {"base": "B", "second": "Si", "second_percent": 5, "third": "Zr", "third_percent": 16, "fourth": "Al", "fourth_percent": 13, "nitrogen": 38}, "nominal_atomic_percent": {"Al": 5.53, "B": 28.1, "N": 21.82, "O": 35.6, "Si": 2.13, "Zr": 6.81}, "method": "One cell of this glass, which learned potentials quenched from the melt and DFT then relaxed. One cell's values scatter about the glass's. Springs kept the hot anions from pairing. So fast a quench leaves more disorder than a real glass has, and the composition may really crystallise or unmix. VASP then calculated the cells in r²SCAN+rVV10 at one k-point, without spin. A cell counts as relaxed if no force is over 0.15 eV/Å. A learned potential proposes how the ions follow a strain or a field, and directions in which it slides are pinned. That can leave one cell's modulus a fifth too high. The moduli are Voigt's averages, an upper bound. Neighbours are counted within 1.32 times the cation's usual distance to its three nearest anions, and their means are over the cations. The mean bond length averages each kind of bond's median. The formation energy is from the elements' crystals and molecules, whose runs had their own cutoff and k-meshes, with no correction. The electrons' responses are plain r²SCAN's. The spectrum is of independent electrons on a finer mesh, with the empty bands raised by HSE06's shift. Tauc's line is fitted where α is 30,000 to 200,000 per cm, and no gap is given where it ends well below the cells' lowest transitions. The index is at 633 nm, from ε∞ in a finite field, with that spectrum's dispersion.", "check_against_measurements": {"summary": "Against measurements on dense films and bulk glasses of oxides and oxynitrides, this method's mean error, and its root-mean-square error in a change, were: density 1% low and 5% (45 cases); Young's modulus 18% low and 21% (29 cases); index 1% high and 3% (34 cases); dielectric constant κ 3% low and 37% (76 cases); Tauc gap 13% low and 23% (31 cases, and 1 with no value). Over amorphous materials of all sorts, they were 1% high and 2% for 50 bond lengths, and 1% high and 13% for 53 coordination numbers. No formation energy or thermal conductivity was compared.", "properties": {"density": {"bar": "met", "least_change_taken_as_resolved": "12%"}, "Young's modulus": {"bar": "missed, with an error in a change of 21% (23% among films), against a bar of 11% and 64% for predicting no change", "least_change_taken_as_resolved": "26%"}, "refractive index": {"bar": "missed, with an error in a change of 4.1% among films, against a bar of 3.5% and 19% for predicting no change", "least_change_taken_as_resolved": "7%"}, "dielectric constant κ": {"bar": "missed, with an error in a change of 37% (45% among films), against a bar of 15% and 90% for predicting no change", "least_change_taken_as_resolved": "57%"}, "Tauc gap": {"bar": "missed, with an error in a change of 23%, against a bar of 9% and 39% for predicting no change", "least_change_taken_as_resolved": "26%"}, "mean bond length": {"bar": "missed, with an error in a change of 2.7% among films, against a bar of 2% and 22% for predicting no change", "least_change_taken_as_resolved": "4%"}, "mean coordination number": {"bar": "missed, with an error in a change of 13% (15% among films), against a bar of 10% and 69% for predicting no change", "least_change_taken_as_resolved": "17%"}}}, "atoms_in_the_cell": {"Al": 6, "B": 28, "N": 22, "O": 36, "Si": 3, "Zr": 6}, "density_g_per_cm3": 2.717, "youngs_modulus_gpa": 82.022, "mean_coordination": 3.535, "mean_bond_length_angstrom": 1.65, "formation_energy_ev_per_atom": -2.135, "bulk_modulus_gpa": 63.286, "shear_modulus_gpa": 31.94, "failures": [], "structure_from_the_learned_potential": {"cubic_cell_side_angstrom": 10.609, "positions_angstrom": {"Al": [[1.019, 0.234, 9.715], [1.599, 3.846, 9.83], [10.232, 8.172, 5.71], [1.577, 10.174, 6.504], [1.169, 7.702, 10.574], [3.23, 1.843, 0.685]], "B": [[8.74, 6.528, 8.063], [3.262, 4.215, 1.674], [2.333, 2.162, 5.797], [9.303, 6.639, 1.456], [7.703, 5.75, 10.382], [5.971, 2.433, 7.336], [3.408, 6.106, 0.145], [3.859, 8.1, 9.506], [8.014, 9.622, 1.224], [7.856, 8.268, 6.343], [5.219, 4.787, 6.275], [0.971, 2.994, 1.886], [5.659, 1.308, 5.151], [2.072, 7.464, 6.749], [2.052, 1.67, 8.124], [6.919, 0.047, 6.909], [0.243, 5.836, 6.976], [6.027, 8.766, 2.463], [9.979, 5.803, 10.088], [9.839, 4.367, 8.291], [1.564, 0.453, 3.982], [2.343, 3.52, 3.776], [6.494, 9.56, 4.689], [4.633, 3.707, 4.118], [9.591, 0.258, 5.743], [2.425, 5.22, 7.648], [4.381, 6.783, 7.495], [7.037, 2.677, 1.369]], "N": [[6.136, 1.251, 6.507], [5.777, 0.137, 4.293], [0.683, 7.137, 6.704], [7.016, 1.522, 2.197], [3.527, 3.901, 3.057], [9.515, 5.492, 7.373], [8.704, 6.291, 9.493], [6.999, 9.464, 6.065], [10.269, 9.955, 6.476], [10.605, 4.673, 9.53], [5.175, 2.376, 4.25], [8.581, 7.624, 5.281], [3.941, 5.101, 0.782], [8.167, 5.759, 1.166], [5.318, 3.678, 7.143], [8.255, 7.841, 7.66], [1.953, 0.9, 5.288], [2.851, 7.105, 10.054], [10.452, 6.611, 0.609], [6.724, 8.528, 3.701], [2.128, 3.403, 1.029], [3.006, 6.433, 7.179]], "O": [[7.298, 5.844, 3.615], [9.912, 0.598, 9.477], [4.661, 7.746, 8.443], [9.161, 7.485, 2.59], [8.442, 9.191, 0.016], [2.28, 10.212, 3.206], [2.494, 8.728, 6.502], [2.14, 0.475, 0.455], [7.749, 0.12, 8.043], [5.375, 6.048, 6.923], [8.936, 10.195, 2.098], [8.653, 3.658, 3.061], [6.412, 3.859, 1.802], [1.193, 4.817, 7.178], [9.367, 3.123, 8.041], [4.942, 4.762, 4.929], [2.942, 4.508, 8.741], [4.331, 2.462, 10.163], [0.266, 0.575, 3.477], [2.495, 3.323, 5.109], [6.559, 5.197, 9.903], [1.881, 0.3, 8.1], [0.58, 9.029, 9.558], [1.112, 3.265, 3.235], [8.925, 1.075, 5.041], [6.462, 2.385, 8.642], [7.881, 2.694, 0.292], [1.62, 8.536, 1.432], [1.51, 2.18, 9.255], [2.607, 2.359, 7.137], [4.725, 8.474, 2.324], [3.956, 9.248, 10.178], [0.525, 8.391, 4.256], [4.296, 0.963, 1.902], [10.495, 2.329, 1.476], [6.68, 9.385, 1.436]], "Si": [[5.548, 1.238, 2.978], [7.921, 7.333, 3.806], [7.62, 4.768, 2.448]], "Zr": [[8.385, 1.895, 9.174], [9.083, 1.716, 2.899], [3.359, 9.615, 1.508], [9.188, 9.266, 8.843], [5.099, 4.005, 9.287], [0.192, 9.254, 2.659]]}}, "structure_relaxed_by_dft": {"cubic_cell_side_angstrom": 10.656, "positions_angstrom": {"Al": [[1.027, 0.244, 9.754], [1.631, 3.872, 9.875], [10.288, 8.205, 5.736], [1.589, 10.21, 6.535], [1.162, 7.757, 10.629], [3.274, 1.847, 0.679]], "B": [[8.776, 6.549, 8.097], [3.267, 4.23, 1.695], [2.349, 2.153, 5.818], [9.326, 6.693, 1.462], [7.727, 5.803, 10.426], [6.004, 2.424, 7.359], [3.381, 6.167, 0.177], [3.857, 8.141, 9.55], [8.068, 9.672, 1.229], [7.892, 8.31, 6.374], [5.224, 4.778, 6.31], [0.99, 2.968, 1.878], [5.679, 1.297, 5.176], [2.083, 7.484, 6.773], [2.062, 1.686, 8.153], [6.96, 0.041, 6.933], [0.245, 5.864, 7.013], [6.062, 8.805, 2.481], [10.025, 5.836, 10.147], [9.899, 4.403, 8.357], [1.561, 0.476, 3.995], [2.372, 3.488, 3.784], [6.516, 9.59, 4.716], [4.655, 3.704, 4.136], [9.641, 0.26, 5.762], [2.433, 5.237, 7.676], [4.381, 6.793, 7.534], [7.057, 2.687, 1.393]], "N": [[6.176, 1.243, 6.531], [5.798, 0.122, 4.317], [0.687, 7.165, 6.737], [7.041, 1.537, 2.227], [3.552, 3.881, 3.068], [9.571, 5.52, 7.424], [8.74, 6.312, 9.532], [7.036, 9.501, 6.092], [10.324, 9.997, 6.489], [0.03, 4.731, 9.586], [5.18, 2.364, 4.27], [8.629, 7.667, 5.309], [3.889, 5.163, 0.824], [8.197, 5.803, 1.166], [5.339, 3.667, 7.171], [8.299, 7.879, 7.692], [1.947, 0.896, 5.313], [2.841, 7.155, 10.096], [10.476, 6.669, 0.614], [6.747, 8.556, 3.726], [2.145, 3.399, 1.031], [3.013, 6.444, 7.191]], "O": [[7.359, 5.871, 3.629], [9.968, 0.609, 9.493], [4.654, 7.757, 8.486], [9.187, 7.538, 2.604], [8.503, 9.26, 0.014], [2.281, 10.305, 3.193], [2.499, 8.758, 6.54], [2.179, 0.486, 0.424], [7.806, 0.119, 8.064], [5.375, 6.034, 6.985], [8.988, 10.263, 2.1], [8.704, 3.674, 3.033], [6.446, 3.886, 1.82], [1.194, 4.835, 7.221], [9.408, 3.155, 8.147], [4.952, 4.761, 4.96], [2.962, 4.543, 8.784], [4.376, 2.52, 10.227], [0.249, 0.575, 3.501], [2.52, 3.31, 5.122], [6.558, 5.268, 9.962], [1.873, 0.311, 8.127], [0.585, 9.084, 9.6], [1.138, 3.227, 3.237], [8.973, 1.084, 5.062], [6.506, 2.403, 8.667], [7.895, 2.679, 0.304], [1.612, 8.601, 1.436], [1.523, 2.208, 9.284], [2.631, 2.36, 7.161], [4.752, 8.54, 2.31], [3.96, 9.293, 10.222], [0.529, 8.455, 4.279], [4.326, 0.966, 1.899], [10.549, 2.306, 1.479], [6.744, 9.406, 1.456]], "Si": [[5.574, 1.226, 3.0], [7.958, 7.371, 3.833], [7.662, 4.799, 2.448]], "Zr": [[8.411, 1.888, 9.228], [9.123, 1.721, 2.911], [3.367, 9.667, 1.511], [9.237, 9.309, 8.879], [5.139, 4.039, 9.299], [0.184, 9.305, 2.674]]}}, "run_times": ["melt and quench on the learned potential PET-MAD-S 1.6 (with VASP's single points, to correct its pressure), 6 runs (101 atoms): 4,401 to 6,890 s each on 4 vCPUs (AMD EPYC, Intel Xeon).", "r²SCAN+rVV10 relaxation in VASP, 6 runs (101 atoms): 254 to 1,056 s each on 16 vCPUs (AMD EPYC).", "r²SCAN response to a field in VASP, 4 runs (101 atoms): 826 to 1,568 s each on 16 vCPUs (AMD EPYC, Intel Xeon).", "r²SCAN+rVV10 force constants in VASP, 4 runs (101 atoms): 388 to 1,370 s each on 16 vCPUs (AMD EPYC, Intel Xeon).", "r²SCAN+rVV10 elastic constants in VASP, 5 runs (101 atoms): 566 to 1,083 s each on 16 vCPUs (AMD EPYC, Intel Xeon).", "HSE06 levels in VASP, 4 runs (101 atoms): 101 to 141 s each on 16 vCPUs (AMD EPYC, Intel Xeon).", "r²SCAN optical spectrum in VASP, 4 runs (101 atoms): 373 to 588 s each on 16 vCPUs (AMD EPYC).", "r²SCAN+rVV10 elastic constants in VASP, with no result: 858 s on 16 vCPUs (AMD EPYC)."]}